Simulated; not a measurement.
{"formula": "CuAl", "space_group": "P-6m2", "property": "orbital make-up of the electronic states", "method": {"name": "r²SCAN, with Löwdin's projections of the states", "program": "our DFT code", "known_error": "In our tests on 61 crystals, our DFT code and VASP agreed within 0.05 eV on a centre and 1 point on a share nine times in ten, but another choice of orbitals often changes a share by 10 to 60% of itself, and typically moves a centre by 0.1 eV, or by 0.3 for an early metal's d and 0.7 for a metal's p."}, "notes": ["Our DFT code projects the states on free atoms' orbitals, made orthogonal by Löwdin's method, and our own script averages over energy, so counts and shares are approximate.", "A shell's centre is the mean energy of the middle 80% of its filled states, over all its element's atoms, and its marks are the means around their 10% and 90% points. Its count includes its share of the bonds, so a formally empty shell has one too.", "Energies are from the Fermi level, and states are counted down to −12 eV, or −17 for Al 3p. A shell may have gaps between its marks, so its centre is a mean and needn't be a level. Weight in a distant band can pull a mark far out, and the centre too.", "Densities of states are of both spins, and are converged to about 5%, except beside narrow peaks and in dips. Those at the Fermi level are averaged over about 0.1 eV, so beside a steep edge they take in its tail."], "caution": "Some of these results are doubtful; see the notes after them.", "values": {"filled_shells": {"Cu 3d": {"electrons_per_atom": 9.7, "centre_eV": -4.13, "lower_mark_eV": -5.2, "upper_mark_eV": -3.0}, "Al 3p": {"electrons_per_atom": 2.5, "centre_eV": -4.77, "lower_mark_eV": -9.0, "upper_mark_eV": -1.2}}, "states_at_the_fermi_level_per_eV_per_atom": 0.21, "mean_states_per_eV_per_atom_in_ranges_from_the_fermi_level": {"−1.5 to 0 eV": 0.22, "−0.3 to 0 eV": 0.18, "0 to 0.3 eV": 0.26, "0 to 1.5 eV": 0.34}, "shares_at_the_fermi_level_percent": {"Al 3p": 42, "Cu 3d": 17, "the rest": 41}, "states_at_the_fermi_level_per_eV_per_atom_of_its_element": {"Cu 3d": 0.071, "Al 3p": 0.18}}, "structure": {"cell": {"a": 2.754, "c": 4.041}, "sites": [["Cu", "1a", 0, 0, 0], ["Al", "1d", "1/3", "2/3", 0.5]], "relaxed_in": "r²SCAN", "starting_structure": "a calculated one from the Alexandria database"}, "ground_state": {"method": "r²SCAN", "program": "our DFT code", "energy_above_hull_meV_per_atom": 101, "magnetic_order": "none"}, "notes_on_the_results": {"notes": ["Within 1.5 eV of the Fermi level the density of states, per eV and atom and averaged over about 0.1 eV, is highest (0.37) at +1.00 eV. Within 1.5 eV of the Fermi level it is lowest (0.16) at −0.45 eV.", "The rest of the states lies in shells that aren't named, such as most elements' outer s, or in no orbital, as between the atoms. At the Fermi level it is so large that the named shells are a poor description. Most metals' empty p shells aren't projected on, so their neighbours' counts and shares take in part of that weight.", "The remaining notes are on the crystal's structure and ground state.", "The crystal lies 101 meV per atom above another structure of this formula, a measured one (COD 9017528) in space group C2/m."]}, "run_times": {"this_property": ["Our DFT code, r²SCAN single point with density of states (2 atoms, 2,025 k-points, 11,664-point k-mesh for the density of states): 6 s on 4 vCPUs (AMD EPYC)."]}}